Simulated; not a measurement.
{"formula": "C7H14ClNO6", "space_group": "P-1", "property": "relaxed structure and formation energy", "method": {"name": "r²SCAN+rVV10", "program": "dft", "known_error": "On molecular and organic crystals with hydrogen in our tests, none with a Hubbard U, it put 14 formation energies 0.1 eV per atom below their measured enthalpies, and made volumes 5% too small, on average. Its competing phases and elements may have used any of our builds. Put on one zero, their energies agreed within 0.13 meV per atom in nine of ten, but about one magnetic run in fifty ended in another state."}, "notes": ["The hull is built from a list of measured and predicted phases of these elements, in the same method. Most of those were relaxed by a learned potential and then loosely by DFT, which in a few left the potential's cell as it was.", "The formation energy leaves out zero-point energy, which matters with so much hydrogen, and in our tests those of compounds rich in N–H bonds lay 0.06 to 0.19 eV per atom below their measured enthalpies.", "The cohesive energy is relative to free atoms, and not to free molecules.", "An organic compound can lie far above the hull and still keep, since its bonds change only over high barriers.", "The groups are judged by their atoms' distances, and leave out bonds to metals.", "A label such as C1 counts that element's sites, in the structure's order.", "The formation energy is relative to graphite, H₂ molecules, O₂ molecules, N₂ molecules and Cl₂ molecules.", "Our list of phases has no other structure of this formula, so none was compared.", "In a crystal of molecules, the gap in r²SCAN+rVV10 was typically 35 to 45% narrower than by G₀W₀ in our tests."], "structure": {"cell": {"a": 6.026, "b": 7.576, "c": 12.081, "alpha": 71.95, "beta": 85.87, "gamma": 84.57}, "sites": [["C", "2i", 0.0267, 0.0668, 0.2763], ["C", "2i", 0.1609, 0.8798, 0.2965], ["C", "2i", 0.1985, 0.3123, 0.9839], ["C", "2i", 0.2646, 0.1888, 0.102], ["C", "2i", 0.2652, 0.8511, 0.1837], ["C", "2i", 0.3303, 0.8479, 0.3909], ["C", "2i", 0.4747, 0.2409, 0.1404], ["H", "2i", 0.0431, 0.2736, 0.9602], ["H", "2i", 0.0765, 0.2599, 0.5774], ["H", "2i", 0.0849, 0.6015, 0.3561], ["H", "2i", 0.1791, 0.4563, 0.9844], ["H", "2i", 0.2262, 0.3645, 0.7218], ["H", "2i", 0.2216, 0.6671, 0.6785], ["H", "2i", 0.2447, 0.874, 0.4676], ["H", "2i", 0.331, 0.2999, 0.9201], ["H", "2i", 0.4024, 0.7044, 0.4131], ["H", "2i", 0.4485, 0.3816, 0.147], ["H", "2i", 0.392, 0.7647, 0.9248], ["H", "2i", 0.4616, 0.5779, 0.6606], ["H", "2i", 0.465, 0.9398, 0.3624], ["H", "2i", 0.4757, 0.8526, 0.7754], ["O", "2i", 0.0777, 0.2047, 0.1822], ["O", "2i", 0.1257, 0.9125, 0.6571], ["O", "2i", 0.1645, 0.2359, 0.7398], ["O", "2i", 0.2951, 1.0021, 0.0931], ["O", "2i", 0.312, 0.5492, 0.6949], ["O", "2i", 0.3115, 0.6982, 0.1745], ["N", "2i", 0, 0.7353, 0.3418], ["Cl", "2i", 0.2262, 0.3349, 0.4167]], "relaxed_in": "r²SCAN+rVV10", "before_relaxation": {"source": "a measured one from the Crystallography Open Database", "space_group": "P-1", "cell": {"a": 6.044, "b": 7.7, "c": 12.332, "alpha": 74.49, "beta": 85.32, "gamma": 86.21}, "sites": [["C", "2i", 0.0229, 0.0479, 0.2821], ["C", "2i", 0.1673, 0.8736, 0.3013], ["C", "2i", 0.177, 0.2686, 0.9945], ["C", "2i", 0.2522, 0.1666, 0.1081], ["C", "2i", 0.279, 0.8405, 0.1927], ["C", "2i", 0.3329, 0.8616, 0.3913], ["C", "2i", 0.4558, 0.2375, 0.1401], ["H", "2i", 0.0402, 0.2186, 0.9807], ["H", "2i", 0.061, 0.271, 0.5835], ["H", "2i", 0.088, 0.614, 0.3591], ["H", "2i", 0.1487, 0.3961, 0.9926], ["H", "2i", 0.198, 0.366, 0.7178], ["H", "2i", 0.227, 0.661, 0.6702], ["H", "2i", 0.2533, 0.8835, 0.4593], ["H", "2i", 0.2929, 0.2576, 0.936], ["H", "2i", 0.4067, 0.7411, 0.41], ["H", "2i", 0.4232, 0.3609, 0.1464], ["H", "2i", 0.4234, 0.7625, 0.918], ["H", "2i", 0.43, 0.59, 0.6596], ["H", "2i", 0.4443, 0.9525, 0.3623], ["H", "2i", 0.4994, 0.8396, 0.7874], ["O", "2i", 0.066, 0.1778, 0.1882], ["O", "2i", 0.1282, 0.9328, 0.6522], ["O", "2i", 0.145, 0.2603, 0.7346], ["O", "2i", 0.2959, 0.9822, 0.1018], ["O", "2i", 0.3017, 0.5662, 0.6873], ["O", "2i", 0.3441, 0.6936, 0.186], ["N", "2i", 0.0132, 0.7249, 0.3463], ["Cl", "2i", 0.2219, 0.338, 0.4179]]}}, "values": {"formation_energy_eV_per_atom": -0.538, "energy_above_hull_meV_per_atom": 231, "cohesive_energy_eV_per_atom": 4.33, "band_gap_eV": 4.38, "gap_is_direct": false, "least_direct_gap_eV": 4.4, "density_g_per_cm3": 1.55, "volume_Å3_per_atom": 8.99, "magnetic_order": "none", "covalent_groups_of_non_metals_per_formula_unit": {"C7H12NO5": 1, "H2O": 1}, "dimensions_of_bonding": 0, "is_polar": false, "nearest_neighbours_Å": {"H–O": 0.97, "H–N": 1.06, "C–H": 1.09, "C–O": 1.2, "C–N": 1.48, "H–Cl": 2.02}, "neighbours": {"C1 and C5": "2 O at 1.20 to 1.33 Å (120 to 121° apart) and 1 C at 1.52 to 1.53 Å", "C2": "1 N at 1.48 Å and 3 C (1 at 1.52 and 2 at 1.53 Å)", "C3, C6 and C7": "3 H at 1.09 Å and 1 C at 1.50 to 1.53 Å", "C4": "2 O at 1.45 Å and 2 C at 1.50 and 1.51 Å", "H1, H4, H7, H8, H9, H10, H11, H13 and H14": "1 C at 1.09 Å", "H2 and H3": "1 N at 1.06 Å, facing 1 Cl at 2.02 to 2.05 Å (N–H···Cl 162 to 169°)", "H5": "1 O at 1.03 Å, facing 1 O at 1.47 Å (O–H···O 179°)", "H6": "1 O at 0.97 Å, facing 1 O at 1.84 Å (O–H···O 163°)", "H12": "1 O at 0.98 Å, facing 1 Cl at 2.11 Å (O–H···Cl 175°)", "O1 and O4": "2 C at 1.32 to 1.45 Å (123° apart)", "O2 and O6": "1 C at 1.20 to 1.21 Å", "O3": "1 H at 1.03 Å and 1 N at 1.40 Å", "O5": "2 H at 0.97 and 0.98 Å (107° apart)", "N": "2 H at 1.06 Å (107° apart), 1 O at 1.40 Å and 1 C at 1.48 Å (O–N–C 109°)", "Cl": "2 H at 2.02 and 2.05 Å (99° apart)"}, "lowest_mixture_of_other_formulas": [{"formula": "H2O", "space_group": "R-3", "share_of_atoms": 0.517, "formation_energy_eV_per_atom": -1.067, "structure_is_from": "the Materials Project"}, {"formula": "C", "share_of_atoms": 0.224}, {"formula": "NH4Cl", "space_group": "P-43m", "share_of_atoms": 0.207, "formation_energy_eV_per_atom": -0.706, "structure_is_from": "the Materials Project"}, {"formula": "CO2", "space_group": "Pa-3", "share_of_atoms": 0.052, "formation_energy_eV_per_atom": -1.384, "structure_is_from": "the Materials Project"}], "energy_above_that_mixture_meV_per_atom": 231}, "measured": ["Measured at 110 K: a = 6.044 Å, b = 7.700 Å, c = 12.332 Å, α = 74.49°, β = 85.32° and γ = 86.21° (Journal of the American Chemical Society, 2012; COD 4117382). The relaxed volume is 5.3% smaller. In the measured cell, the relaxed fractional coordinates put the farthest atom 0.49 Å from its measured place."], "notes_on_the_results": {"notes": ["DFT reaches this structure both by itself and after a learned potential has taken the relaxation's first steps. No distortion of lower symmetry was looked for, except any that an order of spins or orbitals brings, so the crystal may be unstable against one.", "Its volume ends 5% smaller than in the measured structure from which it began. The calculation leaves out thermal and zero-point expansion.", "The strongest bonds, judged by their lengths, form separate C₇H₁₂O₅N and H₂O groups and single Cl atoms, and the shortest contact between those is H–O at 1.47 Å. Between atoms other than H it is O–O at 2.50 Å.", "No moments survive from a start with parallel spins.", "The band gap is indirect, from the zone-boundary point k = (0.5, 0, 0.5) to the zone-boundary point k = (0.5, 0.5, 0.5). The least direct gap lies at a point near k = (0.45, −0.25, 0.27). Here k is in the reciprocal axes of the conventional cell."]}, "run_times": {"relaxation_and_ground_state": ["The learned potential PET-MAD, first guess at the structure, which DFT may not use (58 atoms): 36 s on 4 vCPUs (AMD EPYC).", "r²SCAN+rVV10 single point, 2 runs (58 atoms, 24 k-points, spin-polarised): 11 to 15 s each on 16 vCPUs (AMD EPYC).", "r²SCAN+rVV10 relaxation, 5 runs (58 atoms): from 12 s (24 k-points, 2 steps) to 45 s (18 k-points, 10 steps) on 16 vCPUs (AMD EPYC), summing to 2.2 min.", "r²SCAN+rVV10 single point with band energies, 3 runs (58 atoms, 24 k-points): from 11 s (bands at 15 k-points) to 30 s (bands at 105 k-points) on 16 vCPUs, summing to 60 s.", "Together these used 61 vCPU-minutes."]}}